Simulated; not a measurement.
{"formula": "LiGaO2", "space_group": "Pna2_1", "property": "a U for most anions' p and metals' d shells, and the gap", "method": {"name": "ACBN0, starting from the crystal as relaxed in r²SCAN", "program": "Octopus 16.4; Quantum ESPRESSO 7.5", "run_in": "PBEsol+U by ACBN0", "as_run": ["Octopus calculated a U, less its J, for each shell below, from its own orbitals and occupations by ACBN0, self-consistently in PBEsol, without spin or spin–orbit coupling and with no atom moved."], "by_quantity": ["band gap: PBEsol with ACBN0's U's"], "in_general": "ACBN0 gives most anions' p shells and most metals' filled or filling d shells a U, from their Hartree–Fock energy, self-consistently in PBEsol without spin–orbit coupling. Its orbitals aren't orthogonalised, which can change gaps by 1 eV. A magnet starts from its ground state's order, and its orbitals' states aren't searched. On 67 crystals, four magnetic, our tests missed measured gaps by 0.5 eV on average, and by up to 2.4. Octopus calculates the U's and the bands, and Quantum ESPRESSO checks the gap with the same U's. Our own scripts read the gaps from them."}, "notes": ["Octopus calculated a U, less its J, for each shell below, from its own orbitals and occupations by ACBN0, self-consistently in PBEsol, without spin or spin–orbit coupling and with no atom moved.", "The band edges were sought on the k-mesh, and at the ground state's own edges and nearest valleys."], "structure": {"cell": {"a": 5.394, "b": 6.35, "c": 5.007}, "sites": [["Li", "4a", 0.0821, 0.1243, 0], ["Ga", "4a", 0.0828, 0.6261, -0.0042], ["O", "4a", 0.07, 0.6133, 0.6258], ["O", "4a", 0.0911, 0.1374, 0.6053]], "relaxed_in": "r²SCAN", "starting_structure": "a measured one from the Crystallography Open Database"}, "values": {"band_gap_by_ACBN0_in_eV": 6.24, "mean_U_of_the_most_electronegative_anion's_p_shell_by_ACBN0_in_eV": 9.3}, "notes_on_the_results": {"notes": ["Hubbard U: Ga 3d 18.41, O1 2p 9.29 and O2 2p 9.35 eV. No other shell gets one. A state counts towards a U by its share on that shell, so the U is smaller, often by half, where the shell's band mixes with another.", "Band gap: those U's give 6.24 eV (Quantum ESPRESSO, which checks it, gives 6.34 eV). It is direct. In plain PBEsol, on the same structure, the gap is 3.30 eV."]}, "run_times": {"this_calculation": ["Octopus, PBEsol ACBN0 self-consistent DFT+U ground state with a second run without U (16 atoms, 4×4×4 k-mesh, 30×32×38 real-space grid): 26 min on 16 vCPUs (Intel Xeon)."]}}